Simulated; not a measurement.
{"material": "amorphous Si₀.₉Ta₀.₁O₁.₂₅N₀.₅₃ on 4H-SiC", "family": "amorphous insulators on GaN and silicon carbide", "design": {"channel": "4H-SiC", "host": "Si", "guest": "Ta", "share": 0.1, "nitrogen": 0.3}, "what": "one cell of amorphous Si₀.₉Ta₀.₁O₁.₂₅N₀.₅₃", "formula": "Ta4N22O51Si37", "method": "Quenched from the melt with the learned potential PET-MAD, which also gave the vibrations, and relaxed with its cell in r²SCAN (our DFT code). The gap with vibrations is from one snapshot, so its difference from the gap at rest is noisy. A gap is at Γ. It passes over one filled level for every 20 anions, and up to as many empty ones that are spread over fewer than ten atoms. The optical permittivity is from r²SCAN in VASP.", "check_against_measurements": {"summary": "Barriers for holes were compared with 18 photoemission values from three groups, mostly of simple oxides on GaN. A change of insulator within one group's values was 0.63 eV off, against 1.03 eV for predicting no change, but among the metal oxides alone it was hardly better than predicting no change. Barriers for electrons failed the same check (1.6 eV off, no better than no change), and oxynitrides, the interface's own dipole and the other properties are unchecked.", "properties": {"barrier for holes": {"bar": "missed, with an error in a change of 0.63 eV, where 0.5 was allowed and predicting no change gives 1.03", "least_change_taken_as_resolved": "0.65 eV"}}, "failed": {"barrier for electrons": "an error in a change of 1.63 eV, against a bar of 0.50 and 1.60 for predicting no change"}}, "known_limit": "Against 12 measured cases on GaN and SiC, ten of this method's conduction edges were within about 0.8 eV, as often high as low. MgO's was about 3 eV too low, and that of an oxide of Al and Ti 1.5 eV too high. So a change in the barrier for electrons between insulators was no better than predicting none.", "caveats": ["By our own rule, a cell is partly crystallised if its cations' strongest Bragg peak is over half a perfect crystal's. Glassy ones have 0.15 to 0.4 of it, and some lie between.", "The hybrid's gaps of these glasses can miss those of real films by about 2 eV either way. Silica's is 9.9 eV against a measured 8.9 (Afanas'ev and Stesmans, 2000), and MgO's barriers on GaN are 2.3 eV for holes and 0.1 for electrons, against a measured 1.2 and 2.8 (Supardan and colleagues, 2019)."], "quench_ps": 14.1, "partly_crystallised": false, "density_g_cm3": 3.099, "optical_permittivity_zz": 2.766, "gap_ev": {"r2scan": 4.094, "hse06": 5.128, "dielectric_dependent_pbe0": 6.922, "dielectric_dependent_pbe0_with_vibrations": 6.284}, "cations": {"Si": {"anions_around": 3.973, "median_bond_angstrom": 1.641}, "Ta": {"anions_around": 5.0, "median_bond_angstrom": 1.993}}, "largest_force_left_ev_angstrom": 0.051, "structure_from_learned_potential": {"lattice_angstrom": [[11.612, 0.0, 0.0], [0.0, 11.612, 0.0], [0.0, 0.0, 11.612]], "sites_fractional": [["O", 0.3595, 0.7081, 0.5461], ["O", 0.8925, 0.2685, 0.9475], ["O", 0.7601, 0.6451, 0.4354], ["N", 0.4393, 0.0769, 0.4549], ["Si", 0.1487, 0.8059, 0.7914], ["Si", 0.8014, 0.9094, 0.5913], ["Si", 0.0257, 0.7672, 0.5595], ["Si", 0.0292, 0.1764, 0.4718], ["N", 0.4788, 0.4139, 0.7795], ["O", 0.1188, 0.756, 0.6659], ["N", 0.203, 0.9533, 0.0228], ["Si", 0.5025, 0.0333, 0.1751], ["O", 0.5691, 0.7554, 0.5016], ["N", 0.8316, 0.5617, 0.9769], ["O", 0.7786, 0.4456, 0.5307], ["Si", 0.7108, 0.6482, 0.9805], ["Si", 0.6825, 0.7587, 0.4244], ["O", 0.3278, 0.5427, 0.148], ["O", 0.1937, 0.651, 0.4148], ["Si", 0.2194, 0.0151, 0.1586], ["O", 0.086, 0.8371, 0.4535], ["Si", 0.3108, 0.4129, 0.2123], ["O", 0.3536, 0.3301, 0.1071], ["Si", 0.8455, 0.2629, 0.0848], ["O", 0.658, 0.7752, 0.2897], ["N", 0.5309, 0.4277, 0.5348], ["Si", 0.2521, 0.8246, 0.9712], ["O", 0.862, 0.9169, 0.2261], ["O", 0.6778, 0.317, 0.6913], ["O", 0.8065, 0.1036, 0.3605], ["O", 0.4706, 0.8534, 0.6852], ["N", 0.1488, 0.301, 0.9516], ["O", 0.9023, 0.7222, 0.8213], ["Si", 0.1043, 0.9622, 0.3917], ["O", 0.3288, 0.5049, 0.6229], ["N", 0.9884, 0.2509, 0.1307], ["N", 0.2516, 0.5035, 0.904], ["O", 0.3426, 0.1801, 0.9374], ["O", 0.0318, 0.4785, 0.8343], ["Si", 0.388, 0.6755, 0.1723], ["Si", 0.9887, 0.8744, 0.1802], ["Si", 0.5493, 0.1603, 0.4013], ["O", 0.7213, 0.7636, 0.0617], ["Ta", 0.2086, 0.5958, 0.0225], ["O", 0.7515, 0.8722, 0.4662], ["O", 0.5139, 0.6239, 0.6778], ["O", 0.6446, 0.5564, 0.0651], ["O", 0.0699, 0.2334, 0.3511], ["Si", 0.6644, 0.3601, 0.5535], ["O", 0.7904, 0.0474, 0.5898], ["Si", 0.5714, 0.3133, 0.78], ["Si", 0.1595, 0.4079, 0.8472], ["Ta", 0.7501, 0.0371, 0.23], ["N", 0.3242, 0.3015, 0.5289], ["N", 0.0498, 0.5679, 0.0731], ["O", 0.3894, 0.6729, 0.3095], ["O", 0.679, 0.6924, 0.8528], ["Si", 0.3533, 0.9916, 0.371], ["Si", 0.314, 0.7214, 0.4174], ["O", 0.0675, 0.9165, 0.8257], ["Si", 0.3833, 0.9379, 0.759], ["Si", 0.979, 0.6005, 0.202], ["O", 0.1367, 0.452, 0.5094], ["Si", 0.4679, 0.12, 0.9262], ["O", 0.4606, 0.9963, 0.8637], ["N", 0.1996, 0.1625, 0.1425], ["O", 0.9053, 0.2281, 0.5145], ["Si", 0.4798, 0.7392, 0.6077], ["O", 0.1254, 0.183, 0.5704], ["N", 0.3007, 0.7387, 0.0754], ["N", 0.3201, 0.0409, 0.6805], ["Si", 0.7761, 0.7261, 0.7574], ["Si", 0.4268, 0.3658, 0.4433], ["O", 0.9825, 0.8974, 0.042], ["O", 0.6044, 0.9302, 0.1425], ["Si", 0.1033, 0.2544, 0.2188], ["O", 0.7849, 0.6283, 0.6591], ["N", 0.2242, 0.0396, 0.4191], ["O", 0.4905, 0.278, 0.3568], ["O", 0.5621, 0.2006, 0.8579], ["Si", 0.2377, 0.4021, 0.5957], ["Si", 0.4644, 0.493, 0.6603], ["Ta", 0.977, 0.6058, 0.9157], ["Si", 0.0233, 0.2311, 0.9861], ["Si", 0.6252, 0.7906, 0.1576], ["Si", 0.7915, 0.1502, 0.4941], ["N", 0.3646, 0.9998, 0.2186], ["N", 0.1341, 0.7227, 0.9173], ["N", 0.6642, 0.2236, 0.4852], ["Ta", 0.2867, 0.1305, 0.5535], ["Si", 0.7688, 0.4915, 0.1026], ["O", 0.0008, 0.0408, 0.4431], ["N", 0.592, 0.0853, 0.2808], ["Si", 0.8295, 0.5791, 0.5366], ["N", 0.9769, 0.628, 0.5212], ["N", 0.7534, 0.3566, 0.1283], ["O", 0.9275, 0.8535, 0.6044], ["O", 0.7901, 0.1299, 0.1096], ["N", 0.2889, 0.8427, 0.8279], ["Si", 0.2653, 0.2454, 0.0329], ["O", 0.3634, 0.4399, 0.3383], ["O", 0.0332, 0.0994, 0.9438], ["O", 0.996, 0.7396, 0.2149], ["O", 0.5098, 0.1059, 0.0579], ["Si", 0.068, 0.9687, 0.9555], ["O", 0.5113, 0.7191, 0.1299], ["O", 0.3342, 0.8556, 0.3929], ["Si", 0.0871, 0.5628, 0.4401], ["O", 0.1762, 0.3774, 0.2218], ["O", 0.8441, 0.5653, 0.1985], ["O", 0.7368, 0.8483, 0.7005], ["O", 0.0331, 0.536, 0.3139], ["O", 0.1839, 0.3605, 0.7183], ["N", 0.106, 0.9491, 0.2413]]}, "structure_after_r2scan": {"lattice_angstrom": [[11.581, -0.413, 0.042], [-0.413, 11.765, 0.106], [0.042, 0.106, 11.369]], "sites_fractional": [["O", 0.3577, 0.7179, 0.5572], ["O", 0.8971, 0.2641, 0.945], ["O", 0.7503, 0.6456, 0.4408], ["N", 0.4338, 0.083, 0.4573], ["Si", 0.1492, 0.8089, 0.79], ["Si", 0.8043, 0.9012, 0.591], ["Si", 0.0219, 0.7662, 0.5595], ["Si", 0.0287, 0.1679, 0.4791], ["N", 0.4832, 0.4212, 0.7772], ["O", 0.1189, 0.7581, 0.663], ["N", 0.202, 0.9588, 0.02], ["Si", 0.503, 0.0321, 0.1769], ["O", 0.5671, 0.7697, 0.4966], ["N", 0.8269, 0.5587, 0.9819], ["O", 0.787, 0.4413, 0.5159], ["Si", 0.7083, 0.639, 0.9886], ["Si", 0.6829, 0.7584, 0.4221], ["O", 0.3231, 0.5518, 0.1486], ["O", 0.1907, 0.6589, 0.4225], ["Si", 0.2173, 0.0207, 0.1572], ["O", 0.0764, 0.8352, 0.4456], ["Si", 0.3161, 0.4188, 0.2059], ["O", 0.3569, 0.3438, 0.0966], ["Si", 0.8491, 0.2595, 0.0852], ["O", 0.6562, 0.7718, 0.2852], ["N", 0.5413, 0.4264, 0.5302], ["Si", 0.2483, 0.8317, 0.9758], ["O", 0.8578, 0.915, 0.2245], ["O", 0.6819, 0.3287, 0.6923], ["O", 0.8052, 0.1018, 0.3661], ["O", 0.478, 0.8609, 0.6901], ["N", 0.1533, 0.3027, 0.9469], ["O", 0.8983, 0.7136, 0.8189], ["Si", 0.0961, 0.9628, 0.3901], ["O", 0.343, 0.5054, 0.6052], ["N", 0.9912, 0.2453, 0.1313], ["N", 0.2474, 0.5173, 0.9033], ["O", 0.3462, 0.1815, 0.9398], ["O", 0.0299, 0.4756, 0.8327], ["Si", 0.3829, 0.684, 0.1749], ["Si", 0.9812, 0.8732, 0.1764], ["Si", 0.5513, 0.161, 0.4023], ["O", 0.7205, 0.7607, 0.0583], ["Ta", 0.202, 0.6013, 0.0241], ["O", 0.7649, 0.8693, 0.4579], ["O", 0.5223, 0.6309, 0.6709], ["O", 0.6425, 0.5453, 0.0798], ["O", 0.0734, 0.2285, 0.3566], ["Si", 0.6696, 0.3585, 0.5493], ["O", 0.7848, 0.036, 0.5958], ["Si", 0.5736, 0.3259, 0.7811], ["Si", 0.1584, 0.4149, 0.8444], ["Ta", 0.7496, 0.0306, 0.235], ["N", 0.3223, 0.3033, 0.521], ["N", 0.0418, 0.5629, 0.0746], ["O", 0.3891, 0.6826, 0.315], ["O", 0.6729, 0.6725, 0.8564], ["Si", 0.3478, 0.9957, 0.3731], ["Si", 0.3147, 0.7283, 0.4252], ["O", 0.0727, 0.9175, 0.8187], ["Si", 0.3893, 0.9417, 0.7599], ["Si", 0.974, 0.6, 0.2038], ["O", 0.1374, 0.4541, 0.5071], ["Si", 0.4695, 0.1259, 0.9289], ["O", 0.4633, 0.0035, 0.8679], ["N", 0.2016, 0.1665, 0.1427], ["O", 0.9096, 0.2192, 0.5254], ["Si", 0.4838, 0.7483, 0.6114], ["O", 0.125, 0.1716, 0.58], ["N", 0.2934, 0.7486, 0.0839], ["N", 0.326, 0.0427, 0.683], ["Si", 0.7706, 0.7085, 0.7565], ["Si", 0.4358, 0.3648, 0.4366], ["O", 0.9781, 0.8953, 0.035], ["O", 0.6018, 0.9291, 0.1428], ["Si", 0.1064, 0.2518, 0.2204], ["O", 0.778, 0.6082, 0.6622], ["N", 0.22, 0.0389, 0.4211], ["O", 0.502, 0.2787, 0.3545], ["O", 0.5638, 0.2131, 0.8604], ["Si", 0.2425, 0.4045, 0.5865], ["Si", 0.4757, 0.4973, 0.6524], ["Ta", 0.9742, 0.6002, 0.9123], ["Si", 0.0255, 0.2267, 0.9834], ["Si", 0.6235, 0.7914, 0.1514], ["Si", 0.7892, 0.1448, 0.5028], ["N", 0.3601, 0.0046, 0.2176], ["N", 0.127, 0.7253, 0.9193], ["N", 0.6672, 0.2192, 0.4916], ["Ta", 0.2851, 0.1309, 0.5567], ["Si", 0.7656, 0.4825, 0.1092], ["O", 0.9952, 0.0343, 0.4472], ["N", 0.5921, 0.0791, 0.2869], ["Si", 0.8262, 0.5762, 0.5337], ["N", 0.9737, 0.6262, 0.5223], ["N", 0.7563, 0.3462, 0.1274], ["O", 0.9284, 0.849, 0.6092], ["O", 0.7901, 0.125, 0.1119], ["N", 0.2903, 0.845, 0.8296], ["Si", 0.2681, 0.2508, 0.028], ["O", 0.3818, 0.4401, 0.3282], ["O", 0.0337, 0.0981, 0.9389], ["O", 0.9865, 0.739, 0.21], ["O", 0.5166, 0.1098, 0.0604], ["Si", 0.0688, 0.9706, 0.9493], ["O", 0.5083, 0.7159, 0.1202], ["O", 0.3305, 0.861, 0.3967], ["Si", 0.0845, 0.5638, 0.444], ["O", 0.1812, 0.3771, 0.2228], ["O", 0.8389, 0.5556, 0.2101], ["O", 0.7325, 0.8266, 0.6943], ["O", 0.0345, 0.5385, 0.314], ["O", 0.187, 0.3694, 0.7147], ["N", 0.0984, 0.9531, 0.2381]]}, "run_times": ["r²SCAN and HSE06 on the channel's crystal in our DFT code (8 atoms): 8 s on 16 vCPUs (Intel Xeon).", "melt, quench and vibrations of the glass with PET-MAD, 6 runs (114 atoms): 1,003 to 2,229 s each on 4 vCPUs (AMD EPYC, Intel Xeon).", "r²SCAN relaxation of the glass in our DFT code, 6 runs (114 atoms): 125 to 352 s each on 16 vCPUs (AMD EPYC).", "levels of the glass in our DFT code, once with HSE06 and twice with dielectric-dependent PBE0, 6 runs (114 atoms): 180 to 346 s each on 16 vCPUs (AMD EPYC, Intel Xeon).", "melt and quench of the insulator on the channel with PET-MAD, 10 runs (290 atoms): 556 to 3,292 s each on 16 vCPUs (AMD EPYC, Intel Xeon).", "r²SCAN relaxation of the stack in our DFT code, 10 runs (386 atoms): 149 to 502 s each on 16 vCPUs (AMD EPYC, Intel Xeon)."]}